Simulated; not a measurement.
{"formula": "NaSi3BO8", "space_group": "P-1", "property": "the elastic constants, and the bulk, shear and Young's moduli", "method": {"name": "small strains, starting from the crystal as relaxed in BEEF-vdW", "program": "VASP 6.6.1", "run_in": "BEEF-vdW", "as_run": ["VASP strained the relaxed crystal, in BEEF-vdW."], "by_quantity": ["bulk modulus: BEEF-vdW, Hill's mean"], "in_general": "The cell is strained slightly along each independent direction, its atoms are relaxed, and the elastic constants are read from the stresses, in the ground state's own method and magnetic order. The moduli are Hill's means for a dense polycrystal at 0 K. They say how a perfect crystal gives at first, and nothing of when it yields or breaks. Our DFT code, VASP or ABINIT gives the forces and stresses, and our own scripts fit the constants to them. Outside our DFT code they also relax the atoms, and they correct VASP's stress for its cutoff."}, "notes": ["VASP strained the relaxed crystal, in BEEF-vdW."], "values": {"bulk_modulus_in_GPa": 76, "shear_modulus_in_GPa": 49, "Young's_modulus_in_GPa": 122}, "structure": {"cell": {"a": 6.886, "b": 7.282, "c": 7.52, "alpha": 115.29, "beta": 100.83, "gamma": 106.62}, "sites": [["Na", "2i", 0.1309, 0.263, 0.2503], ["Si", "2i", 0.2104, 0.8181, 0.1974], ["Si", "2i", 0.3234, 0.8062, 0.6008], ["Si", "2i", 0.3564, 0.5531, 0.8221], ["B", "2i", 0.223, 0.1766, 0.8502], ["O", "2i", 0.0046, 0.1438, 0.87], ["O", "2i", 0.2101, 0.7097, 0.3488], ["O", "2i", 0.2141, 0.9473, 0.7437], ["O", "2i", 0.2358, 0.6574, 0.9822], ["O", "2i", 0.2733, 0.2879, 0.7328], ["O", "2i", 0.2782, 0.5771, 0.6129], ["O", "2i", 0.3817, 0.3082, 0.0712], ["O", "2i", 0.4146, 0.0633, 0.3257]], "relaxed_in": "BEEF-vdW", "starting_structure": "a measured one from the Crystallography Open Database"}, "notes_on_the_results": {"notes": ["Elastic constants in GPa (atoms relaxed under strains of about 1%, x along a and y in the plane of a and b): C₁₁ = 219, C₁₂ = 16.0, C₁₃ = 48.8, C₂₂ = 168, C₂₃ = 47.0, C₃₃ = 119, C₄₄ = 58.9, C₅₅ = 41.1, C₆₆ = 37.9, C₁₄ = 1.9, C₁₅ = 13.1, C₁₆ = 5.8, C₂₄ = −34.4, C₂₅ = 6.1, C₂₆ = −12.9, C₃₄ = −21.8, C₃₅ = 3.8, C₃₆ = 5.2, C₄₅ = −0.3, C₄₆ = 6.3, C₅₆ = 0.2.", "A polycrystal, by Hill's mean: bulk modulus 75.7 GPa, shear modulus 49.4 GPa, Young's modulus 122 GPa, Poisson's ratio 0.23."]}, "run_times": {"this_calculation": ["The learned potential PET-OMat, finite-difference Hessian to precondition DFT's relaxation, 13 runs (26 atoms): 13 to 15 s each on 4 vCPUs (AMD EPYC), summing to 3.0 min.", "VASP, BEEF-vdW relaxation in a fixed cell for the elastic constants, 13 runs (26 atoms, 64 k-points): from 6.3 min (4 steps) to 11 min (5 steps) on 32 vCPUs (AMD EPYC), summing to 1.8 h.", "Together these used 59 vCPU-hours."]}}